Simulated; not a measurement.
{"formula": "C22H36CdN6O10S4", "space_group": "P-1", "property": "electric field gradients and quadrupole couplings", "method": {"name": "r²SCAN+rVV10", "program": "dft", "known_error": "In our tests on 74 crystals, 83 quadrupole couplings of various elements lay typically 10% from the measured ones, and within 25% four times in five, though small ones can be far off."}, "notes": ["The gradients are for atoms at rest. Vzz is the tensor's principal value of largest size. A coupling is the size of eQVzz/h, for the isotope's tabulated quadrupole moment Q (Stone, IAEA, INDC(NDS)-0833, 2021). A site's number counts its element's sites in the structure's order.", "Our tests had no ²H, and no ¹⁴N in a molecule. Where water or a CH₃, NH₃ or NH₄ group turns, a measured coupling is an average, and can be far smaller.", "The remaining notes are on the crystal's structure and ground state.", "In a crystal of molecules, the gap in r²SCAN+rVV10 was typically 35 to 45% narrower than by G₀W₀ in our tests."], "caution": "Some of these results are doubtful; see the notes after them.", "values": {"sites": {"N1": {"Vzz_1e21_V_per_m2": 0.49, "asymmetry": 0.54, "Vzz_axis": "towards a neighbouring O", "isotope": "14N", "quadrupole_coupling_size_MHz": 0.243, "highest_NQR_line_MHz": 0.215}, "N2": {"Vzz_1e21_V_per_m2": -6.03, "asymmetry": 0.18, "Vzz_axis": "at 87° to its shortest bond (to C)", "isotope": "14N", "quadrupole_coupling_size_MHz": 2.98, "highest_NQR_line_MHz": 2.37}, "N3": {"Vzz_1e21_V_per_m2": -5.32, "asymmetry": 0.18, "Vzz_axis": "at 86° to its shortest bond (to C)", "isotope": "14N", "quadrupole_coupling_size_MHz": 2.63, "highest_NQR_line_MHz": 2.09}, "H1": {"Vzz_1e21_V_per_m2": 2.56, "asymmetry": 0.04, "isotope": "2H", "quadrupole_coupling_size_MHz": 0.177, "highest_NQR_line_MHz": 0.135}, "H2": {"Vzz_1e21_V_per_m2": 2.62, "asymmetry": 0.04, "isotope": "2H", "quadrupole_coupling_size_MHz": 0.181, "highest_NQR_line_MHz": 0.138}, "H3": {"Vzz_1e21_V_per_m2": 2.8, "asymmetry": 0.09, "isotope": "2H", "quadrupole_coupling_size_MHz": 0.194, "highest_NQR_line_MHz": 0.15}, "H4": {"Vzz_1e21_V_per_m2": 2.54, "asymmetry": 0.06, "isotope": "2H", "quadrupole_coupling_size_MHz": 0.176, "highest_NQR_line_MHz": 0.135}, "H5": {"Vzz_1e21_V_per_m2": 2.59, "asymmetry": 0.05, "isotope": "2H", "quadrupole_coupling_size_MHz": 0.179, "highest_NQR_line_MHz": 0.136}, "H6": {"Vzz_1e21_V_per_m2": 2.66, "asymmetry": 0.07, "isotope": "2H", "quadrupole_coupling_size_MHz": 0.184, "highest_NQR_line_MHz": 0.141}, "H7": {"Vzz_1e21_V_per_m2": 2.78, "asymmetry": 0.08, "isotope": "2H", "quadrupole_coupling_size_MHz": 0.192, "highest_NQR_line_MHz": 0.148}, "H8": {"Vzz_1e21_V_per_m2": 2.53, "asymmetry": 0.06, "isotope": "2H", "quadrupole_coupling_size_MHz": 0.175, "highest_NQR_line_MHz": 0.134}, "H9": {"Vzz_1e21_V_per_m2": 2.55, "asymmetry": 0.07, "isotope": "2H", "quadrupole_coupling_size_MHz": 0.176, "highest_NQR_line_MHz": 0.135}, "H10": {"Vzz_1e21_V_per_m2": 2.7, "asymmetry": 0.07, "isotope": "2H", "quadrupole_coupling_size_MHz": 0.187, "highest_NQR_line_MHz": 0.143}, "H11": {"Vzz_1e21_V_per_m2": 2.54, "asymmetry": 0.05, "isotope": "2H", "quadrupole_coupling_size_MHz": 0.176, "highest_NQR_line_MHz": 0.134}, "H12": {"Vzz_1e21_V_per_m2": 2.64, "asymmetry": 0.06, "isotope": "2H", "quadrupole_coupling_size_MHz": 0.183, "highest_NQR_line_MHz": 0.14}, "H13": {"Vzz_1e21_V_per_m2": 2.63, "asymmetry": 0.04, "isotope": "2H", "quadrupole_coupling_size_MHz": 0.182, "highest_NQR_line_MHz": 0.138}, "H14": {"Vzz_1e21_V_per_m2": 2.69, "asymmetry": 0.06, "isotope": "2H", "quadrupole_coupling_size_MHz": 0.186, "highest_NQR_line_MHz": 0.142}, "H15": {"Vzz_1e21_V_per_m2": 2.67, "asymmetry": 0.05, "isotope": "2H", "quadrupole_coupling_size_MHz": 0.184, "highest_NQR_line_MHz": 0.141}, "H16": {"Vzz_1e21_V_per_m2": 2.7, "asymmetry": 0.06, "isotope": "2H", "quadrupole_coupling_size_MHz": 0.187, "highest_NQR_line_MHz": 0.143}, "H17": {"Vzz_1e21_V_per_m2": 2.68, "asymmetry": 0.07, "isotope": "2H", "quadrupole_coupling_size_MHz": 0.185, "highest_NQR_line_MHz": 0.142}, "H18": {"Vzz_1e21_V_per_m2": 2.64, "asymmetry": 0.04, "isotope": "2H", "quadrupole_coupling_size_MHz": 0.182, "highest_NQR_line_MHz": 0.139}, "Cd": {"Vzz_1e21_V_per_m2": 4.45, "asymmetry": 0.09}, "C1": {"Vzz_1e21_V_per_m2": -1.69, "asymmetry": 0.85}, "C2": {"Vzz_1e21_V_per_m2": 3.0, "asymmetry": 0.49}, "C3": {"Vzz_1e21_V_per_m2": 3.16, "asymmetry": 0.48}, "C4": {"Vzz_1e21_V_per_m2": 3.7, "asymmetry": 0.47}, "C5": {"Vzz_1e21_V_per_m2": 3.55, "asymmetry": 0.25}, "C6": {"Vzz_1e21_V_per_m2": 3.51, "asymmetry": 0.35}, "C7": {"Vzz_1e21_V_per_m2": 3.57, "asymmetry": 0.23}, "C8": {"Vzz_1e21_V_per_m2": 3.76, "asymmetry": 0.36}, "C9": {"Vzz_1e21_V_per_m2": 3.66, "asymmetry": 0.27}, "C10": {"Vzz_1e21_V_per_m2": 3.81, "asymmetry": 0.45}, "C11": {"Vzz_1e21_V_per_m2": 3.58, "asymmetry": 0.4}, "O1": {"Vzz_1e21_V_per_m2": -21.1, "asymmetry": 0.97, "isotope": "17O", "quadrupole_coupling_size_MHz": 13.1, "highest_NQR_line_MHz": 3.47}, "O2": {"Vzz_1e21_V_per_m2": 21.3, "asymmetry": 0.94, "isotope": "17O", "quadrupole_coupling_size_MHz": 13.2, "highest_NQR_line_MHz": 3.52}, "O3": {"Vzz_1e21_V_per_m2": 22.2, "asymmetry": 0.74, "isotope": "17O", "quadrupole_coupling_size_MHz": 13.7, "highest_NQR_line_MHz": 3.79}, "O4": {"Vzz_1e21_V_per_m2": -18.5, "asymmetry": 0.88, "isotope": "17O", "quadrupole_coupling_size_MHz": 11.5, "highest_NQR_line_MHz": 3.09}, "O5": {"Vzz_1e21_V_per_m2": -18.7, "asymmetry": 0.85, "isotope": "17O", "quadrupole_coupling_size_MHz": 11.6, "highest_NQR_line_MHz": 3.15}, "S1": {"Vzz_1e21_V_per_m2": 17.7, "asymmetry": 0.64, "isotope": "33S", "quadrupole_coupling_size_MHz": 29.7, "highest_NQR_line_MHz": 15.8}, "S2": {"Vzz_1e21_V_per_m2": -21.2, "asymmetry": 0.8, "isotope": "33S", "quadrupole_coupling_size_MHz": 35.6, "highest_NQR_line_MHz": 19.6}}}, "structure": {"cell": {"a": 8.347, "b": 9.334, "c": 10.503, "alpha": 97.54, "beta": 111.92, "gamma": 101.89}, "sites": [["N", "2i", 0.1324, 0.7726, 0.8329], ["N", "2i", 0.2498, 0.7268, 0.3545], ["N", "2i", 0.2712, 0.3142, 0.8636], ["H", "2i", 0.0179, 0.4478, 0.8634], ["H", "2i", 0.0594, 0.6673, 0.038], ["H", "2i", 0.0829, 0.3648, 0.6872], ["H", "2i", 0.0966, 0.0994, 0.6237], ["H", "2i", 0.132, 0.4823, 0.4544], ["H", "2i", 0.1571, 0.2094, 0.5137], ["H", "2i", 0.1801, 0.5019, 0.2386], ["H", "2i", 0.2182, 0.7235, 0.6031], ["H", "2i", 0.3102, 0.433, 0.7185], ["H", "2i", 0.305, 0.4008, 0.4483], ["H", "2i", 0.3296, 0.0453, 0.8091], ["H", "2i", 0.3368, 0.9282, 0.5069], ["H", "2i", 0.411, 0.5904, 0.3391], ["H", "2i", 0.4509, 0.8093, 0.7102], ["H", "2i", 0.4441, 0.8819, 0.17], ["H", "2i", 0.4901, 0.265, 0.0136], ["H", "2i", 0.4579, 0.6218, 0.097], ["H", "2i", 0.5086, 0.8456, 0.5013], ["Cd", "1a", 0, 0, 0], ["C", "2i", 0.0073, 0.6659, 0.1192], ["C", "2i", 0.146, 0.7783, 0.2515], ["C", "2i", 0.1736, 0.3018, 0.9379], ["C", "2i", 0.1967, 0.1947, 0.6214], ["C", "2i", 0.2102, 0.3372, 0.7194], ["C", "2i", 0.2689, 0.5062, 0.4587], ["C", "2i", 0.2769, 0.5761, 0.3381], ["C", "2i", 0.3541, 0.7414, 0.6065], ["C", "2i", 0.3715, 0.8226, 0.4941], ["C", "2i", 0.426, 0.1413, 0.8033], ["C", "2i", 0.4458, 0.2812, 0.9067], ["O", "2i", 0.0469, 0.8029, 0.7201], ["O", "2i", 0.1592, 0.6461, 0.8373], ["O", "2i", 0.1962, 0.8719, 0.9484], ["O", "2i", 0.3662, 0.1633, 0.6632], ["O", "2i", 0.3944, 0.601, 0.5905], ["S", "2i", 0.1589, 0.9628, 0.2635], ["S", "2i", 0.2492, 0.2618, 0.0997]], "relaxed_in": "r²SCAN+rVV10", "starting_structure": "a measured one from the Crystallography Open Database"}, "ground_state": {"method": "r²SCAN+rVV10", "program": "dft", "energy_above_hull_meV_per_atom": 323, "magnetic_order": "none"}, "notes_on_the_results": {"notes": ["By Löwdin's projections, N1's p orbital along the axis of Vzz holds 0.98 electrons, and the two across it 1.07 each on average; N2's p orbital along the axis of Vzz holds 1.48 electrons, and the two across it 1.19 each on average; N3's p orbital along the axis of Vzz holds 1.45 electrons, and the two across it 1.19 each on average. These counts move charge from anions to cations, so they compare only between sites with like neighbours, and to about 0.03 electron. In our tests such counts followed large changes of a gradient, but not always those of about 10%.", "Where the asymmetry is near 1, Vzz's sign and axis say little."]}, "run_times": {"this_property": ["r²SCAN+rVV10 single point with electric field gradients (79 atoms, 64 k-points): 36 s on 16 vCPUs (Intel Xeon).", "r²SCAN+rVV10 single point (79 atoms, 64 k-points): 98 s on 16 vCPUs (Intel Xeon).", "Together these used 36 vCPU-minutes."]}}